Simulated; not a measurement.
{"series": "Wet etching of As(OH)₂–OAs(OH)₂, with 3 further water molecules", "what_changes": "the etchant", "about": "These values are gathered from the members' own records, and the series may have further members that aren't given here. A pair of members is compared in the methods that have both. The methods disagree on it if two put it in opposite orders, each by more than any stated margin, and it's otherwise too close to tell if one is within that margin. Signs are counted likewise. A percentage is null where the mean size is within the margin. Agreement between methods doesn't show that they're right.", "quantities": [{"quantity": "the free-energy barrier at 25 °C, in kJ/mol, as the largest rise from the separate reactants, their complex or an intermediate", "methods_and_checks": ["Each cluster is a free molecule, whose name gives the bond that breaks after a dash, or as atoms 1 and 2 of its SMILES, and one step's rate isn't a film's etch rate. The functionals' values are def2-TZVPD single points by PySCF 2.15.1, in SMD water unless another continuum is named, on B3LYP-D4's structures, which a learned potential proposed, and with B3LYP-D4's vibrations. Any CCSD(T) is Psi4 1.11's DLPNO, with MP2's correction to the basis limit and ωB97M-V's solvation. The separate reactants are the cluster alone, and the etchant with its waters, each at 1 mol/L but for water, which is pure. Every method's barrier is along the path whose top is the lowest found by ωB97M-V, though it may start from a minimum beside that path, and every method's highest free energy is on that same path, which needn't be the lowest by the other methods. These calculations missed their check against measurements. ωB97M-V's barriers are 13 kJ/mol (17%) off on average for molecules in water, and order 49 of 53 clearly different pairs rightly, but its differences are about as far off as the measured ones are large. Against films' etch rates it's 27 kJ/mol (30%) off for Si, Ge and their compounds, and 44 (54%) too low for metals' oxides. It orders only 24 of 35 clear pairs of films rightly, and wrongly makes nitride faster than silica in dilute HF, and Ge slower than Si in H₂O₂.", {"for": ["OH⁻", "H₃O⁺ (hydrolysis)"], "about": "Water's own path also runs in such a bath, so a barrier above water's doesn't mean that this etchant slows the step."}, {"for": ["H₃O⁺ (hydrolysis)"], "about": "H₃O⁺ has to stay beside the bond, and one of its own few waters attacks, so its barrier is probably higher than in a bath. "}, {"for": ["HF with H₃O⁺", "HCl"], "about": "The etchant's parts start together, and the cost of bringing them together from a dilute bath is left out."}], "members": [{"member": "water", "note": "Associative.", "ωB97M-V": 83.0, "PBE0-D3(BJ)": 78.4, "r²SCAN-D4": 70.7, "LC-ωPBE-D3(BJ)": 86.6, "ωB97M-V in C-PCM": 89.0}, {"member": "OH⁻", "note": "Associative.", "ωB97M-V": 46.0, "PBE0-D3(BJ)": 50.9, "r²SCAN-D4": 46.2, "LC-ωPBE-D3(BJ)": 50.9, "ωB97M-V in C-PCM": 43.6}, {"member": "H₃O⁺ (hydrolysis)", "note": "Associative.", "ωB97M-V": 57.8, "PBE0-D3(BJ)": 59.0, "r²SCAN-D4": 58.7, "LC-ωPBE-D3(BJ)": 68.2, "ωB97M-V in C-PCM": 82.7}, {"member": "HF", "note": "Direct.", "ωB97M-V": 75.4, "PBE0-D3(BJ)": 71.0, "r²SCAN-D4": 59.7, "LC-ωPBE-D3(BJ)": 74.2, "ωB97M-V in C-PCM": 75.6}, {"member": "F⁻", "note": "Associative. Its record lists a doubt.", "ωB97M-V": 63.3, "PBE0-D3(BJ)": 62.0, "r²SCAN-D4": 51.4, "LC-ωPBE-D3(BJ)": 67.7, "ωB97M-V in C-PCM": 51.6}, {"member": "HF₂⁻", "note": "Direct.", "ωB97M-V": 68.6, "PBE0-D3(BJ)": 65.9, "r²SCAN-D4": 54.1, "LC-ωPBE-D3(BJ)": 76.3, "ωB97M-V in C-PCM": 53.5}, {"member": "HF with H₃O⁺", "note": "Direct. Its zero leaves out the coming together of HF and H₃O⁺ from a dilute bath, whose free energy is +21 kJ/mol by ωB97M-V at 1 mol/L, from three waters round each.", "ωB97M-V": 51.2, "PBE0-D3(BJ)": 53.4, "r²SCAN-D4": 50.3, "LC-ωPBE-D3(BJ)": 58.1, "ωB97M-V in C-PCM": 57.6}, {"member": "H₃PO₄", "note": "Direct.", "ωB97M-V": 59.5, "PBE0-D3(BJ)": 59.8, "r²SCAN-D4": 52.6, "LC-ωPBE-D3(BJ)": 65.3, "ωB97M-V in C-PCM": 60.9}, {"member": "HCl", "note": "Direct. Its zero leaves out the coming together of Cl⁻ and H₃O⁺ from a dilute bath, whose free energy is +22 kJ/mol by ωB97M-V at 1 mol/L, from three waters round each.", "ωB97M-V": 52.2, "PBE0-D3(BJ)": 44.9, "r²SCAN-D4": 41.8, "LC-ωPBE-D3(BJ)": 56.3, "ωB97M-V in C-PCM": 49.1}, {"member": "H₂O₂, keeping its O–O bond", "note": "Direct. Its record lists a doubt.", "ωB97M-V": 88.5, "PBE0-D3(BJ)": 79.5, "r²SCAN-D4": 62.7, "LC-ωPBE-D3(BJ)": 89.3, "ωB97M-V in C-PCM": 85.7}], "agreement": {"margin": 4.0, "all methods": {"on_each_member's_sign": {"agree": 10, "disagree": 0}, "on_each_pair's_order": {"agree": 27, "disagree": 8, "too_close_to_tell": 10}}, "PBE0-D3(BJ) against ωB97M-V": {"on_each_member's_sign": {"agree": 10, "disagree": 0}, "on_each_pair's_order": {"agree": 37, "disagree": 1, "too_close_to_tell": 7}, "mean_difference": -2.07, "mean_absolute_difference_as_percent_of_the_mean_size": 5.9, "mean_absolute_difference_in_changes_between_members_as_percent_of_their_mean_size": 31.2}, "r²SCAN-D4 against ωB97M-V": {"on_each_member's_sign": {"agree": 10, "disagree": 0}, "on_each_pair's_order": {"agree": 30, "disagree": 4, "too_close_to_tell": 11}, "mean_difference": -9.73, "mean_absolute_difference_as_percent_of_the_mean_size": 15.4, "mean_absolute_difference_in_changes_between_members_as_percent_of_their_mean_size": 57.7}, "LC-ωPBE-D3(BJ) against ωB97M-V": {"on_each_member's_sign": {"agree": 10, "disagree": 0}, "on_each_pair's_order": {"agree": 39, "disagree": 0, "too_close_to_tell": 6}, "mean_difference": 4.74, "mean_absolute_difference_as_percent_of_the_mean_size": 7.7, "mean_absolute_difference_in_changes_between_members_as_percent_of_their_mean_size": 23.1}, "ωB97M-V in C-PCM against ωB97M-V": {"on_each_member's_sign": {"agree": 10, "disagree": 0}, "on_each_pair's_order": {"agree": 31, "disagree": 6, "too_close_to_tell": 8}, "mean_difference": 0.38, "mean_absolute_difference_as_percent_of_the_mean_size": 11.5, "mean_absolute_difference_in_changes_between_members_as_percent_of_their_mean_size": 72.3}}}, {"quantity": "the path's highest free energy above the separate reactants at 25 °C, in kJ/mol", "methods_and_checks": ["Each cluster is a free molecule, whose name gives the bond that breaks after a dash, or as atoms 1 and 2 of its SMILES, and one step's rate isn't a film's etch rate. The functionals' values are def2-TZVPD single points by PySCF 2.15.1, in SMD water unless another continuum is named, on B3LYP-D4's structures, which a learned potential proposed, and with B3LYP-D4's vibrations. Any CCSD(T) is Psi4 1.11's DLPNO, with MP2's correction to the basis limit and ωB97M-V's solvation. The separate reactants are the cluster alone, and the etchant with its waters, each at 1 mol/L but for water, which is pure. Every method's barrier is along the path whose top is the lowest found by ωB97M-V, though it may start from a minimum beside that path, and every method's highest free energy is on that same path, which needn't be the lowest by the other methods. These calculations missed their check against measurements. ωB97M-V's barriers are 13 kJ/mol (17%) off on average for molecules in water, and order 49 of 53 clearly different pairs rightly, but its differences are about as far off as the measured ones are large. Against films' etch rates it's 27 kJ/mol (30%) off for Si, Ge and their compounds, and 44 (54%) too low for metals' oxides. It orders only 24 of 35 clear pairs of films rightly, and wrongly makes nitride faster than silica in dilute HF, and Ge slower than Si in H₂O₂.", {"for": ["OH⁻", "H₃O⁺ (hydrolysis)"], "about": "Water's own path also runs in such a bath, so a barrier above water's doesn't mean that this etchant slows the step."}, {"for": ["H₃O⁺ (hydrolysis)"], "about": "H₃O⁺ has to stay beside the bond, and one of its own few waters attacks, so its barrier is probably higher than in a bath. "}, {"for": ["HF with H₃O⁺", "HCl"], "about": "The etchant's parts start together, and the cost of bringing them together from a dilute bath is left out."}], "members": [{"member": "water", "ωB97M-V": 83.0, "PBE0-D3(BJ)": 78.4, "r²SCAN-D4": 70.7, "LC-ωPBE-D3(BJ)": 86.6, "ωB97M-V in C-PCM": 89.0}, {"member": "OH⁻", "ωB97M-V": 37.2, "PBE0-D3(BJ)": 36.5, "r²SCAN-D4": 27.4, "LC-ωPBE-D3(BJ)": 43.3, "ωB97M-V in C-PCM": 13.9}, {"member": "H₃O⁺ (hydrolysis)", "ωB97M-V": 57.8, "PBE0-D3(BJ)": 59.0, "r²SCAN-D4": 58.7, "LC-ωPBE-D3(BJ)": 68.2, "ωB97M-V in C-PCM": 82.7}, {"member": "HF", "ωB97M-V": 75.4, "PBE0-D3(BJ)": 71.0, "r²SCAN-D4": 59.7, "LC-ωPBE-D3(BJ)": 74.2, "ωB97M-V in C-PCM": 75.6}, {"member": "F⁻", "ωB97M-V": 63.3, "PBE0-D3(BJ)": 62.0, "r²SCAN-D4": 51.4, "LC-ωPBE-D3(BJ)": 67.7, "ωB97M-V in C-PCM": 51.6}, {"member": "HF₂⁻", "ωB97M-V": 68.6, "PBE0-D3(BJ)": 65.9, "r²SCAN-D4": 51.6, "LC-ωPBE-D3(BJ)": 76.3, "ωB97M-V in C-PCM": 53.5}, {"member": "HF with H₃O⁺", "ωB97M-V": 51.2, "PBE0-D3(BJ)": 53.4, "r²SCAN-D4": 50.3, "LC-ωPBE-D3(BJ)": 58.1, "ωB97M-V in C-PCM": 57.6}, {"member": "H₃PO₄", "ωB97M-V": 59.5, "PBE0-D3(BJ)": 59.8, "r²SCAN-D4": 52.6, "LC-ωPBE-D3(BJ)": 65.3, "ωB97M-V in C-PCM": 60.9}, {"member": "HCl", "ωB97M-V": 52.2, "PBE0-D3(BJ)": 44.9, "r²SCAN-D4": 41.8, "LC-ωPBE-D3(BJ)": 56.3, "ωB97M-V in C-PCM": 49.1}, {"member": "H₂O₂, keeping its O–O bond", "ωB97M-V": 88.5, "PBE0-D3(BJ)": 79.5, "r²SCAN-D4": 62.7, "LC-ωPBE-D3(BJ)": 89.3, "ωB97M-V in C-PCM": 85.7}], "agreement": {"margin": 4.0, "all methods": {"on_each_member's_sign": {"agree": 10, "disagree": 0}, "on_each_pair's_order": {"agree": 29, "disagree": 7, "too_close_to_tell": 9}}, "PBE0-D3(BJ) against ωB97M-V": {"on_each_member's_sign": {"agree": 10, "disagree": 0}, "on_each_pair's_order": {"agree": 39, "disagree": 0, "too_close_to_tell": 6}, "mean_difference": -2.63, "mean_absolute_difference_as_percent_of_the_mean_size": 5.3, "mean_absolute_difference_in_changes_between_members_as_percent_of_their_mean_size": 23.6}, "r²SCAN-D4 against ωB97M-V": {"on_each_member's_sign": {"agree": 10, "disagree": 0}, "on_each_pair's_order": {"agree": 31, "disagree": 3, "too_close_to_tell": 11}, "mean_difference": -11.0, "mean_absolute_difference_as_percent_of_the_mean_size": 17.5, "mean_absolute_difference_in_changes_between_members_as_percent_of_their_mean_size": 48.5}, "LC-ωPBE-D3(BJ) against ωB97M-V": {"on_each_member's_sign": {"agree": 10, "disagree": 0}, "on_each_pair's_order": {"agree": 39, "disagree": 0, "too_close_to_tell": 6}, "mean_difference": 4.86, "mean_absolute_difference_as_percent_of_the_mean_size": 8.0, "mean_absolute_difference_in_changes_between_members_as_percent_of_their_mean_size": 21.1}, "ωB97M-V in C-PCM against ωB97M-V": {"on_each_member's_sign": {"agree": 10, "disagree": 0}, "on_each_pair's_order": {"agree": 31, "disagree": 6, "too_close_to_tell": 8}, "mean_difference": -1.71, "mean_absolute_difference_as_percent_of_the_mean_size": 14.9, "mean_absolute_difference_in_changes_between_members_as_percent_of_their_mean_size": 82.4}}}, {"quantity": "the free energy of the whole reaction with the neutral reagent, between separate molecules with no explicit water at 25 °C, in kJ/mol", "methods_and_checks": ["Each cluster is a free molecule, whose name gives the bond that breaks after a dash, or as atoms 1 and 2 of its SMILES, and one step's rate isn't a film's etch rate. The functionals' values are def2-TZVPD single points by PySCF 2.15.1, in SMD water unless another continuum is named, on B3LYP-D4's structures, which a learned potential proposed, and with B3LYP-D4's vibrations. Any CCSD(T) is Psi4 1.11's DLPNO, with MP2's correction to the basis limit and ωB97M-V's solvation. The separate reactants are the cluster alone, and the etchant with its waters, each at 1 mol/L but for water, which is pure.", "Against eight measured equilibria, ωB97M-V's net reactions are 28 kJ/mol (109%) too favourable for the four in which HF replaces a borate's OH, and 6 (47%) off on average for the rest.", {"for": ["HF"], "about": "Against the NBS tables (Wagman et al., J. Phys. Chem. Ref. Data 11, Suppl. 2, 1982), ωB97M-V in SMD hydrates a lone HF 14 kJ/mol (43%) too weakly, and a water 4 kJ/mol (16%) too strongly, which by itself makes the side with HF too high."}], "members": [{"member": "water", "ωB97M-V": -12.7, "PBE0-D3(BJ)": -11.5, "r²SCAN-D4": -16.2, "LC-ωPBE-D3(BJ)": -11.2, "CCSD(T)": -10.4, "ωB97M-V in C-PCM": -9.1}, {"member": "HF", "ωB97M-V": -40.6, "PBE0-D3(BJ)": -36.3, "r²SCAN-D4": -43.7, "LC-ωPBE-D3(BJ)": -38.8, "CCSD(T)": -33.0, "ωB97M-V in C-PCM": -33.1}, {"member": "H₃PO₄", "ωB97M-V": -15.0, "PBE0-D3(BJ)": -14.0, "r²SCAN-D4": -15.7, "LC-ωPBE-D3(BJ)": -12.5, "CCSD(T)": -14.3, "ωB97M-V in C-PCM": -3.0}, {"member": "HCl", "ωB97M-V": -36.0, "PBE0-D3(BJ)": -41.9, "r²SCAN-D4": -43.4, "LC-ωPBE-D3(BJ)": -29.6, "CCSD(T)": -36.5, "ωB97M-V in C-PCM": -27.7}, {"member": "H₂O₂, keeping its O–O bond", "ωB97M-V": -2.8, "PBE0-D3(BJ)": -1.6, "r²SCAN-D4": -10.8, "LC-ωPBE-D3(BJ)": 0.7, "CCSD(T)": -2.2, "ωB97M-V in C-PCM": 2.3}], "agreement": {"margin": 4.0, "all methods": {"on_each_member's_sign": {"agree": 3, "disagree": 0, "too_close_to_tell": 2}, "on_each_pair's_order": {"agree": 8, "disagree": 1, "too_close_to_tell": 1}}, "PBE0-D3(BJ) against ωB97M-V": {"on_each_member's_sign": {"agree": 4, "disagree": 0, "too_close_to_tell": 1}, "on_each_pair's_order": {"agree": 8, "disagree": 1, "too_close_to_tell": 1}, "mean_difference": 0.36, "mean_absolute_difference_as_percent_of_the_mean_size": 12.7, "mean_absolute_difference_in_changes_between_members_as_percent_of_their_mean_size": 20.8}, "r²SCAN-D4 against ωB97M-V": {"on_each_member's_sign": {"agree": 4, "disagree": 0, "too_close_to_tell": 1}, "on_each_pair's_order": {"agree": 8, "disagree": 0, "too_close_to_tell": 2}, "mean_difference": -4.54, "mean_absolute_difference_as_percent_of_the_mean_size": 21.2, "mean_absolute_difference_in_changes_between_members_as_percent_of_their_mean_size": 19.1}, "LC-ωPBE-D3(BJ) against ωB97M-V": {"on_each_member's_sign": {"agree": 4, "disagree": 0, "too_close_to_tell": 1}, "on_each_pair's_order": {"agree": 9, "disagree": 0, "too_close_to_tell": 1}, "mean_difference": 3.14, "mean_absolute_difference_as_percent_of_the_mean_size": 14.7, "mean_absolute_difference_in_changes_between_members_as_percent_of_their_mean_size": 11.6}, "CCSD(T) against ωB97M-V": {"on_each_member's_sign": {"agree": 4, "disagree": 0, "too_close_to_tell": 1}, "on_each_pair's_order": {"agree": 8, "disagree": 0, "too_close_to_tell": 2}, "mean_difference": 2.14, "mean_absolute_difference_as_percent_of_the_mean_size": 10.9, "mean_absolute_difference_in_changes_between_members_as_percent_of_their_mean_size": 18.1}, "ωB97M-V in C-PCM against ωB97M-V": {"on_each_member's_sign": {"agree": 3, "disagree": 0, "too_close_to_tell": 2}, "on_each_pair's_order": {"agree": 9, "disagree": 0, "too_close_to_tell": 1}, "mean_difference": 7.3, "mean_absolute_difference_as_percent_of_the_mean_size": 34.1, "mean_absolute_difference_in_changes_between_members_as_percent_of_their_mean_size": 20.2}}}]}